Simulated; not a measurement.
{"material": "amorphous SiO₂/largely crystalline HfO₂ with an oxide layer of 50% Ho and 50% Tl", "family": "dipole layers between amorphous silica and largely crystalline hafnia", "design": {"dopant": "Ho", "codopant": "Tl", "share": 50}, "added_cations_1e14_per_cm2": {"Ho": 3.63, "Tl": 3.63}, "method": "Learned potentials made this structure. NEP89 quenched the two films, and PET-MAD relaxed them, and then, with every mass set to 25 u, melted the middle of the stack at 5000 K, held it at 3200 K for 4.5 ps, cooled it to 1400 K in 9 ps and then to 100 K, and relaxed it. r²SCAN in our DFT code at 500 eV (PAW, Γ point, dipole correction) then relaxed it for up to 12 steps, towards 0.12 eV/Å. Atoms tagged 0 stayed where the potentials put them, and those tagged 2 moved as one body. The undoped stacks' and crystalline oxides' values were calculated beforehand in our DFT code, with the same PAW files. A threshold shift is the vacuum step of a blank, which is the same stack with a layer of HfO₂, less this stack's. The learned potential is poor for open 4f shells, so it melted Y in place of Ho, and only the DFT relaxation tells the two apart. There Ho is trivalent, with its 4f electrons held in the core, so their levels are left out of the gap.", "check_against_measurements": "This method missed its check: for six elements, differences between mean shifts were 0.32 V off, where 0.25 was allowed and predicting no change gives 0.44. That supports a large change's direction, and not its size. The other quantities are unchecked. No measured shift was compared for Ho. No measured shift was compared for Tl.", "limits": "There is no silicon channel, gate metal or fixed charge, and the layer was put at the interface by hand. The potentials have no explicit long-range electrostatics. PET-MAD's energies favour large dipoles more than r²SCAN's do, so it probably exaggerates differences between layers. The slab's free faces can set its gap. The melt's height is fixed by an assumed volume for each oxide, which the added thickness mostly repeats.", "note": "This is one small glass. Its step scatters from glass to glass by 0.6 to 1.2 V, depending on the layer, so only the mean of many is a prediction. A state's shares are as our DFT code divides it among the atoms, and another division would give other shares.", "caution": "Some of these results are doubtful; see the notes after them.", "zero_of_the_shifts": "The blank only adds HfO₂ to HfO₂, which should shift nothing, yet its vacuum step lies 0.26 ± 0.05 V from that of the stack with no layer, for an unknown cause. So the zero of these shifts is unsure by about that much, and those from the blank were mostly more negative than the measured ones.", "threshold_shift_of_all_cells_V": {"mean": -0.807, "standard_error": 0.076, "cells": 126, "mean_from_the_stack_with_no_layer": -0.536}, "r2SCAN": {"vacuum_step_hafnia_less_silica_eV": -0.794, "slab_gap_eV": 3.536, "highest_filled_state_shares": {"O": 0.62, "Si": 0.01, "Hf": 0.02, "Ho": 0.01, "Tl": 0.34}, "lowest_empty_state_shares": {"O": 0.33, "Si": 0.01, "Hf": 0.04, "Ho": 0.05, "Tl": 0.57}, "threshold_shift_V": -0.588, "largest_force_left_eV_per_angstrom": 0.091, "dopants": {"Ho": {"effective_coordination_number": 4.92, "oxygen_bond_angstrom": 2.218, "share_of_its_oxygens_on_Si": 0.11, "share_of_its_oxygens_on_Hf": 0.83}, "Tl": {"effective_coordination_number": 2.83, "oxygen_bond_angstrom": 2.568, "share_of_its_oxygens_on_Si": 0.23, "share_of_its_oxygens_on_Hf": 0.69}}, "Si_O_Si_bridges": 46, "oxygens_on_one_Si": 4, "O_O_bonds": 0}, "structure_from_the_learned_potentials": {"cell_angstrom": [10.5, 10.5, 29.0], "elements": "O O O O O O O O Si O Si O O O Si O Si O O Si O Si O O Si Si Si O O O Si O O O Si O Si O O O Si O O O O O O O O Si Si Si Si O Si O O O O Si O O Si O Si O Si O O O Si Si Hf O O Hf Hf O O O O Hf O O O O O Hf O Hf O O O O Hf O O Hf O Hf O Hf O O O O O O Hf O O O O Hf Hf Hf O Hf O O Hf O O O Hf O Hf O O O Hf Hf O O Hf O Hf O O O Hf O Hf O Ho Ho O O Ho Tl O O O O Tl Ho Tl Tl O O", "tags": "0010101011011011001010000001111001010101011010001010001011110011101010112121222212122121111211212112121222112222121121221121221221221121111212111111111111111111", "positions_angstrom": [[5.346, 7.885, 5.399], [6.791, 5.822, 5.8], [3.745, 10.489, 10.921], [0.037, 2.566, 6.615], [6.508, 6.712, 11.88], [3.437, 4.273, 8.034], [8.816, 5.582, 11.981], [1.665, 0.792, 5.647], [3.845, 8.911, 11.28], [7.503, 1.467, 12.434], [1.586, 2.216, 6.409], [7.323, 5.0, 9.9], [9.673, 0.035, 12.371], [2.336, 8.826, 7.145], [7.213, 10.194, 9.216], [1.936, 3.209, 10.112], [7.77, 0.373, 6.248], [4.191, 5.452, 5.776], [6.673, 4.051, 12.275], [1.474, 7.513, 7.622], [5.004, 2.052, 11.939], [8.383, 5.905, 6.069], [7.542, 0.557, 7.843], [5.347, 9.317, 7.596], [9.937, 8.491, 5.859], [5.214, 8.133, 8.71], [2.143, 9.734, 5.784], [0.053, 3.688, 11.758], [4.862, 8.616, 12.483], [4.184, 8.107, 9.902], [9.981, 10.36, 10.784], [5.153, 6.782, 7.795], [8.458, 3.424, 7.934], [1.552, 1.898, 12.595], [2.932, 2.97, 8.849], [2.416, 8.27, 11.661], [5.375, 6.476, 6.198], [7.374, 9.234, 12.627], [8.534, 5.994, 7.694], [0.713, 6.359, 11.436], [9.028, 3.075, 6.436], [5.966, 2.53, 14.326], [9.917, 4.963, 9.606], [8.937, 9.77, 5.949], [6.139, 0.579, 10.034], [9.098, 7.178, 5.322], [3.725, 9.862, 5.343], [1.899, 6.135, 6.842], [8.61, 10.254, 9.993], [8.52, 4.809, 8.805], [6.33, 7.998, 12.913], [2.922, 4.879, 6.603], [5.168, 9.394, 5.967], [10.449, 7.977, 7.314], [8.167, 0.091, 13.019], [0.84, 8.941, 5.08], [6.703, 8.614, 9.334], [0.221, 8.949, 10.544], [0.274, 1.213, 10.352], [0.978, 2.42, 11.199], [6.382, 10.398, 5.534], [2.355, 1.893, 7.795], [1.237, 7.714, 10.697], [4.232, 2.241, 9.476], [6.319, 2.534, 12.771], [8.192, 1.866, 5.74], [4.776, 1.209, 10.575], [2.261, 3.598, 5.811], [1.674, 7.271, 9.202], [8.988, 4.465, 5.585], [10.159, 5.155, 11.194], [7.278, 5.341, 11.509], [3.958, 2.407, 23.495], [9.266, 7.676, 19.856], [2.669, 4.16, 23.865], [5.454, 7.558, 18.713], [1.292, 4.159, 22.395], [0.17, 9.409, 22.098], [7.95, 5.902, 21.904], [7.944, 9.404, 21.904], [4.733, 2.354, 18.357], [3.954, 9.407, 23.496], [1.785, 3.083, 15.19], [5.423, 5.908, 22.097], [5.109, 7.657, 23.916], [6.732, 4.194, 20.262], [2.696, 9.407, 21.912], [5.565, 4.322, 18.476], [4.212, 9.025, 18.043], [7.108, 2.72, 16.028], [4.282, 5.97, 18.163], [7.914, 7.656, 23.856], [1.543, 9.293, 18.202], [4.057, 7.596, 20.163], [1.292, 7.66, 22.397], [9.506, 5.826, 18.141], [2.664, 0.657, 23.866], [2.874, 9.276, 19.775], [1.507, 7.645, 20.247], [3.96, 5.907, 23.493], [7.115, 0.716, 20.11], [6.543, 4.158, 22.39], [1.586, 0.639, 20.201], [10.355, 7.66, 23.92], [5.11, 4.158, 23.917], [2.666, 7.66, 23.868], [1.998, 2.35, 18.124], [1.603, 4.137, 20.255], [9.203, 9.407, 23.488], [2.7, 5.911, 21.911], [0.172, 2.409, 22.099], [5.419, 9.409, 22.1], [6.925, 0.917, 16.842], [9.205, 2.408, 23.488], [5.277, 0.328, 17.968], [0.599, 0.681, 18.301], [5.106, 0.658, 23.919], [3.153, 2.321, 19.83], [7.913, 0.66, 23.853], [10.353, 0.658, 23.917], [0.192, 7.544, 18.379], [6.802, 6.037, 18.266], [7.916, 4.16, 23.865], [6.761, 7.663, 20.297], [6.536, 0.659, 22.387], [7.947, 2.416, 21.904], [7.995, 9.34, 19.812], [0.175, 5.91, 22.104], [10.357, 4.156, 23.919], [9.286, 4.214, 20.13], [1.29, 0.659, 22.395], [9.204, 5.906, 23.49], [7.379, 3.311, 18.004], [9.448, 9.997, 18.631], [6.539, 7.659, 22.387], [4.121, 0.444, 19.776], [2.851, 5.879, 19.773], [9.77, 2.1, 18.77], [9.836, 8.072, 16.644], [2.698, 2.405, 21.913], [8.217, 5.889, 19.745], [5.42, 2.409, 22.099], [8.099, 2.6, 19.764], [4.072, 0.609, 16.421], [8.649, 9.874, 16.502], [0.3, 4.1, 18.518], [4.064, 4.17, 19.924], [6.8, 9.149, 18.144], [3.498, 2.635, 16.366], [4.536, 6.219, 15.248], [0.166, 0.603, 16.336], [8.897, 3.097, 15.365], [1.564, 6.007, 18.212], [5.383, 3.985, 16.418], [2.608, 9.21, 15.817], [0.061, 1.938, 14.575], [8.533, 6.118, 15.682], [2.876, 3.918, 13.157], [8.504, 0.301, 14.56], [6.396, 7.536, 14.438]]}, "structure_after_r2SCAN": {"cell_angstrom": [10.5, 10.5, 29.0], "elements": "O O O O O O O O Si O Si O O O Si O Si O O Si O Si O O Si Si Si O O O Si O O O Si O Si O O O Si O O O O O O O O Si Si Si Si O Si O O O O Si O O Si O Si O Si O O O Si Si Hf O O Hf Hf O O O O Hf O O O O O Hf O Hf O O O O Hf O O Hf O Hf O Hf O O O O O O Hf O O O O Hf Hf Hf O Hf O O Hf O O O Hf O Hf O O O Hf Hf O O Hf O Hf O O O Hf O Hf O Ho Ho O O Ho Tl O O O O Tl Ho Tl Tl O O", "tags": "0010101011011011001010000001111001010101011010001010001011110011101010112121222212122121111211212112121222112222121121221121221221221121111212111111111111111111", "positions_angstrom": [[5.346, 7.885, 5.399], [6.791, 5.822, 5.8], [3.743, 10.499, 10.934], [0.037, 2.566, 6.615], [6.518, 6.679, 11.94], [3.437, 4.273, 8.034], [8.835, 5.583, 11.974], [1.665, 0.792, 5.647], [3.86, 8.919, 11.279], [7.593, 1.393, 12.467], [1.586, 2.216, 6.409], [7.328, 5.012, 9.905], [9.746, -0.081, 12.302], [2.336, 8.826, 7.145], [7.213, 10.186, 9.212], [1.896, 3.243, 10.06], [7.77, 0.373, 6.248], [4.191, 5.452, 5.776], [6.746, 3.989, 12.259], [1.474, 7.513, 7.622], [5.088, 1.992, 12.002], [8.383, 5.905, 6.069], [7.542, 0.557, 7.843], [5.347, 9.317, 7.596], [9.937, 8.491, 5.859], [5.214, 8.133, 8.71], [2.143, 9.734, 5.784], [0.083, 3.701, 11.766], [4.92, 8.644, 12.443], [4.183, 8.125, 9.892], [10.011, 10.346, 10.716], [5.153, 6.782, 7.795], [8.458, 3.424, 7.934], [1.628, 1.892, 12.508], [2.932, 2.97, 8.849], [2.435, 8.261, 11.657], [5.375, 6.476, 6.198], [7.45, 9.185, 12.753], [8.534, 5.994, 7.694], [0.709, 6.382, 11.413], [9.028, 3.075, 6.436], [6.145, 2.531, 14.379], [9.918, 4.946, 9.604], [8.937, 9.77, 5.949], [6.138, 0.574, 10.023], [9.098, 7.178, 5.322], [3.725, 9.862, 5.343], [1.899, 6.135, 6.842], [8.624, 10.221, 9.958], [8.52, 4.809, 8.805], [6.342, 7.987, 12.96], [2.922, 4.879, 6.603], [5.168, 9.394, 5.967], [10.449, 7.977, 7.314], [8.306, 0.038, 13.058], [0.84, 8.941, 5.08], [6.705, 8.606, 9.325], [0.304, 8.978, 10.412], [0.246, 1.245, 10.313], [0.975, 2.438, 11.158], [6.382, 10.398, 5.534], [2.355, 1.893, 7.795], [1.267, 7.717, 10.669], [4.209, 2.261, 9.549], [6.43, 2.478, 12.804], [8.192, 1.866, 5.74], [4.793, 1.205, 10.612], [2.261, 3.598, 5.811], [1.711, 7.237, 9.187], [8.988, 4.465, 5.585], [10.173, 5.158, 11.189], [7.299, 5.324, 11.526], [4.5, 2.591, 23.418], [9.787, 7.849, 19.778], [3.211, 4.344, 23.788], [5.985, 7.746, 18.639], [1.835, 4.343, 22.318], [0.712, 9.594, 22.022], [8.492, 6.086, 21.828], [8.487, 9.588, 21.827], [5.225, 2.544, 18.261], [4.497, 9.591, 23.419], [2.241, 3.062, 15.067], [5.966, 6.092, 22.02], [5.651, 7.841, 23.839], [7.263, 4.374, 20.169], [3.238, 9.592, 21.836], [6.074, 4.51, 18.386], [4.737, 9.215, 18.002], [7.522, 2.868, 15.944], [4.801, 6.172, 18.078], [8.456, 7.84, 23.78], [2.062, 9.488, 18.116], [4.589, 7.783, 20.092], [1.834, 7.844, 22.32], [10.039, 5.982, 18.077], [3.206, 0.842, 23.79], [3.396, 9.467, 19.698], [2.037, 7.837, 20.164], [4.502, 6.091, 23.416], [7.628, 0.901, 20.027], [7.086, 4.343, 22.313], [2.101, 0.838, 20.111], [10.897, 7.844, 23.843], [5.653, 4.342, 23.841], [3.208, 7.844, 23.792], [2.507, 2.55, 18.009], [2.144, 4.313, 20.177], [9.745, 9.591, 23.411], [3.242, 6.095, 21.835], [0.715, 2.594, 22.022], [5.961, 9.594, 22.023], [7.413, 1.101, 16.811], [9.747, 2.593, 23.412], [5.784, 0.515, 17.928], [1.118, 0.879, 18.213], [5.648, 0.843, 23.843], [3.659, 2.525, 19.738], [8.455, 0.844, 23.776], [10.895, 0.842, 23.84], [0.711, 7.728, 18.315], [7.336, 6.222, 18.184], [8.458, 4.345, 23.789], [7.286, 7.839, 20.222], [7.078, 0.843, 22.311], [8.489, 2.6, 21.828], [8.524, 9.517, 19.752], [0.718, 6.094, 22.027], [10.9, 4.341, 23.842], [9.813, 4.383, 20.06], [1.832, 0.843, 22.318], [9.747, 6.09, 23.414], [7.879, 3.482, 17.896], [9.99, 10.201, 18.626], [7.081, 7.843, 22.31], [4.63, 0.647, 19.721], [3.385, 6.073, 19.694], [10.282, 2.297, 18.671], [10.288, 8.25, 16.626], [3.24, 2.589, 21.836], [8.743, 6.062, 19.676], [5.963, 2.594, 22.022], [8.611, 2.779, 19.671], [4.566, 0.77, 16.387], [9.129, 10.054, 16.52], [0.828, 4.274, 18.493], [4.595, 4.364, 19.839], [7.349, 9.325, 18.072], [4.014, 2.769, 16.228], [4.572, 6.157, 15.247], [0.562, 0.742, 16.272], [9.269, 3.197, 15.188], [2.089, 6.186, 18.142], [5.862, 4.182, 16.343], [3.174, 9.38, 15.742], [0.444, 2.019, 14.52], [8.889, 6.31, 15.793], [3.111, 3.924, 12.966], [8.787, 0.308, 14.55], [6.293, 7.536, 14.482]]}, "notes_on_the_results": {"known_limit": "Where our DFT code holds a lanthanide's 4f shell in the core, it uses pslibrary's PAW files with an added f projector. That projector was set by agreement with VASP, so a repeat in VASP isn't wholly independent. "}, "run_times": ["melt and quench of 2 cells with the learned potential PET-MAD, 64 runs (160 atoms): 2,707 to 10,926 s each on 4 vCPUs (AMD EPYC, Intel Xeon).", "r²SCAN relaxation in our DFT code, 126 runs (160 atoms): 123 to 1,698 s each on 16 vCPUs (AMD EPYC, Intel Xeon).", "HSE06 single point in our DFT code, 4 runs (160 atoms): 469 to 783 s each on 16 vCPUs (AMD EPYC, Intel Xeon)."]}